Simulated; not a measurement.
{"formula": "MgRh3B", "space_group": "Pm-3m", "property": "electric field gradients and quadrupole couplings", "method": {"name": "r²SCAN", "program": "dft", "known_error": "In our tests on 74 crystals, 83 quadrupole couplings of various elements lay typically 10% from the measured ones, and within 25% four times in five, though small ones can be far off."}, "notes": ["The gradients are for atoms at rest. Vzz is the tensor's principal value of largest size."], "structure": {"cell": {"a": 4.071}, "sites": [["Mg", "1a", 0, 0, 0], ["Rh", "3c", 0, 0.5, 0.5], ["B", "1b", 0.5, 0.5, 0.5]], "relaxed_in": "r²SCAN", "starting_structure": "a calculated one from the Alexandria database"}, "values": {"sites": {"Mg": {"Vzz_1e21_V_per_m2": 0.0}, "Rh": {"Vzz_1e21_V_per_m2": -6.03, "asymmetry": 0.0, "Vzz_axis": "along ⟨100⟩ (towards a neighbouring B)"}, "B": {"Vzz_1e21_V_per_m2": 0.0}}}, "ground_state": {"method": "r²SCAN", "program": "dft", "energy_above_hull_meV_per_atom": 48, "magnetic_order": "none"}, "notes_on_the_results": {"notes": ["Among the atoms of Rh, Vzz lies along 3 different directions.", "By Löwdin's projections, Rh's d orbitals hold 8.33 electrons, and dxy + dx²−y² − (dxz + dyz)/2 − dz² is +0.39, with z along the axis of Vzz. These counts move charge from anions to cations, so they compare only between sites with like neighbours, and to about 0.03 electron. A positive imbalance makes Vzz more positive, but uneven p orbitals, which aren't counted, often outweigh it."]}, "run_times": {"this_property": ["r²SCAN single point with electric field gradients, 2 runs (5 atoms): 6 s (2,916 k-points) and 10 s (5,488 k-points) on 4 vCPUs (AMD EPYC).", "r²SCAN single point (5 atoms, 1,372 k-points): 5 s on 4 vCPUs (AMD EPYC).", "Together these used 84 vCPU-seconds."]}}